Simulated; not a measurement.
{"material": "Tl(0001) on MoN(0001) (δ-MoN structure)", "family": "metal films on conducting carbides and nitrides", "design": {"metal": "Tl(0001)", "substrate": "MoN(0001)"}, "interface": "Tl(0001) on MoN(0001) (δ-MoN structure)", "metal_structure": "hcp", "model": "A clean film on a clean face, at 0 K. It is strained to a common cell with at least six of its atoms to a layer, and never to a smaller one or a multiple of that, even where the two lattices match, so it usually meets the face at many different sites. The work of adhesion is the work to part them, or twice the metal's surface energy if that is less. The contact angle follows from it by the Young–Dupré equation.", "method": "r²SCAN+rVV10 with PAW at 450 eV, in the DFT code. The learned potential PET-MAD searched for the face's reconstruction and the film's placing, and DFT relaxed the lowest that it found, with the ceramic's lower half held and the film's outer layers rigid. There is no dipole correction. Each material's crystal and surface energy, and an insulator's band edges, were calculated once beforehand, and aren't among this design's timed runs.", "check_against_measurements": {"summary": "The work of adhesion was compared with published wetting, mostly read at second hand (Samsonov 1980, Xiao 1996, Nicholas 1998, Frage 2002, and others). Nearly all is of liquid drops, whose works were divided by 0.78, the median ratio of the liquids' measured tensions to the calculated surface energies. Only six pairs on these crystals were scored, too few for a verdict. Changes between Ag, Cu, Co and Ni on TiN were 0.89 J/m² off, against 1.68 for predicting none. The one change of substrate was 2.7 J/m² off, against a single doubtful angle for Co on ZrN, so the least change is supported only for a change of metal. On TiN and TiC, Ag, Cu, Co and Sn came out 0.5 to 1.2 J/m² too high. Pairs that reacted in the laboratory or were disputed were left out, though some are allowed here, such as Co on TiC. The angle was not scored, and the height is unchecked. Those six are all on the rock salt structure. Two that were found later, Cu on Mo₂C and Ag on Ti₂SnC, were missed by 0.1 and 0.2 J/m². The second was calculated to wet fully, so its value is just twice silver's surface energy. The other structures are unchecked, as are films of Sb, Bi and compounds.", "properties": {"work of adhesion": {"bar": "missed, with an error in a change of 1.30 J/m² where at most 0.45 was allowed, on 4 independent changes where 8 were needed", "least_change_taken_as_resolved": "1.5 J/m²"}}}, "warnings": ["To fit the cell, the film is strained by over 7% in one direction, far more than a thick film would hold. The work to part is that strained film's, while the metal's surface energy, which sets the contact angle and caps the work of adhesion, is the unstrained one."], "work_of_adhesion_J_per_m2": 0.94, "work_to_part_J_per_m2": 1.45, "work_to_part_before_sides_relax_J_per_m2": 1.68, "work_to_part_by_PET_MAD_J_per_m2": 1.05, "given_back_as_sides_relax_J_per_m2": {"film": 0.15, "ceramic": 0.08}, "contact_angle_degrees": 0, "metal_surface_energy_J_per_m2": 0.47, "ceramic_surface_energy_mean_of_both_faces_J_per_m2": 2.77, "first_layer_above_highest_ceramic_atom_angstrom": 1.88, "first_layer_to_nearest_ceramic_atom": {"Tl–N": {"least_angstrom": 2.42, "mean_angstrom": 2.71, "film_atoms": 11, "film_atoms_near_the_least": 8, "near_means_within_angstrom": 0.35}, "Tl–Mo": {"least_angstrom": 2.89, "mean_angstrom": 3.33, "film_atoms": 11, "film_atoms_near_the_least": 4, "near_means_within_angstrom": 0.35}}, "in_the_top_angstrom_of_a_cell_of_the_bare_face": "2 N", "area_angstrom2": 113.5, "film_principal_strains": [0.079, -0.0932], "angle_as_laid_between_film_shortest_in_plane_bond_and_face_shortest_repeat_degrees": 21.8, "k_mesh": [5, 2, 1], "crystals": ["MoN is indexed in P63mc, with a = 5.723 Å, c = 5.630 Å, as DFT relaxed it. It started from the Crystallography Open Database's entry 1532798, which PET-MAD relaxed first."], "structure_relaxed_by_PET_MAD": {"cell_angstrom": [[5.723, 0.0, 0.0], [0.0, 19.827, 0.0], [0.0, 0.0, 32.518]], "elements": ["N", "N", "N", "N", "N", "N", "N", "N", "N", "N", "N", "N", "Mo", "Mo", "Mo", "Mo", "Mo", "Mo", "Mo", "Mo", "Mo", "Mo", "Mo", "Mo", "Mo", "Mo", "Mo", "Mo", "N", "N", "N", "N", "N", "N", "N", "N", "N", "N", "N", "N", "N", "N", "N", "N", "Mo", "Mo", "Mo", "Mo", "Mo", "Mo", "Mo", "Mo", "Mo", "Mo", "Mo", "Mo", "Mo", "Mo", "Mo", "Mo", "N", "N", "N", "N", "N", "N", "N", "N", "N", "N", "N", "N", "N", "N", "N", "N", "Mo", "Mo", "Mo", "Mo", "Mo", "Mo", "Mo", "Mo", "Mo", "Mo", "Mo", "Mo", "Mo", "Mo", "Mo", "Mo", "N", "N", "N", "N", "N", "N", "N", "N", "N", "N", "N", "N", "N", "N", "N", "N", "Mo", "Mo", "Mo", "Mo", "Mo", "Mo", "Mo", "Mo", "Mo", "Mo", "Mo", "Mo", "Mo", "Mo", "Mo", "Mo", "N", "N", "N", "N", "Tl", "Tl", "Tl", "Tl", "Tl", "Tl", "Tl", "Tl", "Tl", "Tl", "Tl", "Tl", "Tl", "Tl", "Tl", "Tl", "Tl", "Tl", "Tl", "Tl", "Tl", "Tl", "Tl", "Tl", "Tl", "Tl", "Tl", "Tl", "Tl", "Tl", "Tl", "Tl", "Tl", "Tl", "Tl", "Tl", "Tl", "Tl", "Tl", "Tl", "Tl", "Tl", "Tl", "Tl"], "positions_angstrom": [[2.853, 3.297, 5.509], [5.714, 8.253, 5.509], [2.853, 13.21, 5.509], [5.715, 18.167, 5.509], [1.432, 0.835, 5.507], [4.294, 5.792, 5.507], [1.432, 10.748, 5.507], [4.294, 15.705, 5.507], [1.422, 5.79, 5.5], [4.284, 10.746, 5.5], [1.422, 15.703, 5.5], [4.284, 0.833, 5.5], [5.722, -0.0, 6.669], [2.86, 4.956, 6.669], [5.722, 9.913, 6.669], [2.86, 14.87, 6.669], [4.248, 2.454, 6.607], [1.387, 7.411, 6.607], [4.248, 12.368, 6.607], [1.387, 17.324, 6.607], [1.474, 2.451, 6.612], [4.335, 7.408, 6.612], [1.474, 12.365, 6.612], [4.335, 17.321, 6.612], [2.859, 0.045, 6.61], [5.72, 5.002, 6.61], [2.859, 9.958, 6.61], [5.72, 14.915, 6.61], [0.003, 3.298, 7.914], [2.865, 8.255, 7.914], [0.003, 13.212, 7.914], [2.865, 18.168, 7.914], [1.44, 0.82, 8.093], [4.302, 5.777, 8.093], [1.44, 10.734, 8.093], [4.302, 15.69, 8.093], [4.271, 0.84, 8.061], [1.409, 5.797, 8.061], [4.271, 10.754, 8.061], [1.409, 15.71, 8.061], [2.863, 3.303, 8.106], [0.001, 8.26, 8.106], [2.863, 13.216, 8.106], [0.001, 18.173, 8.106], [5.654, 0.058, 9.484], [2.792, 5.015, 9.484], [5.654, 9.971, 9.484], [2.792, 14.928, 9.484], [1.321, 2.517, 9.449], [4.182, 7.473, 9.449], [1.321, 12.43, 9.449], [4.182, 17.387, 9.449], [0.048, 4.83, 9.457], [2.91, 9.787, 9.457], [0.048, 14.743, 9.457], [2.91, 19.7, 9.457], [4.413, 2.506, 9.453], [1.551, 7.462, 9.453], [4.413, 12.419, 9.453], [1.551, 17.376, 9.453], [2.862, 1.652, 10.747], [-0.0, 6.609, 10.747], [2.862, 11.566, 10.747], [0.0, 16.522, 10.747], [4.292, 4.131, 10.925], [1.43, 9.088, 10.925], [4.292, 14.044, 10.925], [1.43, 19.001, 10.925], [0.0, 1.651, 10.925], [2.862, 6.608, 10.925], [0.0, 11.565, 10.925], [2.862, 16.521, 10.925], [1.432, 4.131, 10.925], [4.293, 9.088, 10.925], [1.432, 14.044, 10.925], [4.293, 19.001, 10.925], [0.039, 19.746, 12.323], [2.897, 4.875, 12.324], [0.04, 9.83, 12.326], [2.903, 14.789, 12.322], [4.181, 2.468, 12.298], [1.323, 7.426, 12.299], [4.185, 12.384, 12.294], [1.322, 17.341, 12.294], [1.524, 2.46, 12.292], [4.388, 7.417, 12.28], [1.529, 12.376, 12.299], [4.388, 17.334, 12.303], [2.815, 0.117, 12.271], [5.681, 5.076, 12.267], [2.817, 10.033, 12.263], [5.675, 14.99, 12.266], [5.715, 3.315, 13.652], [2.854, 8.272, 13.651], [5.72, 13.228, 13.653], [2.853, 18.185, 13.662], [1.417, 0.831, 13.738], [4.279, 5.791, 13.73], [1.416, 10.744, 13.735], [4.278, 15.705, 13.736], [4.31, 0.829, 13.695], [1.452, 5.793, 13.694], [4.322, 10.748, 13.684], [1.451, 15.701, 13.686], [2.816, 3.299, 16.166], [5.681, 8.242, 16.165], [2.822, 13.19, 16.172], [5.672, 18.15, 16.183], [5.709, 0.023, 15.087], [2.858, 4.987, 15.088], [5.717, 9.943, 15.096], [2.848, 14.894, 15.08], [1.439, 2.519, 14.989], [4.315, 7.48, 14.975], [1.428, 12.421, 15.011], [4.285, 17.377, 15.02], [0.015, 4.965, 15.05], [2.892, 9.92, 15.036], [0.026, 14.877, 15.05], [2.884, 0.011, 15.066], [4.308, 2.485, 15.066], [1.444, 7.445, 15.074], [4.303, 12.399, 15.055], [1.434, 17.351, 15.054], [4.216, 0.824, 16.305], [1.331, 5.758, 16.282], [4.237, 10.729, 16.275], [1.369, 15.679, 16.294], [6.664, 4.448, 18.357], [9.662, 2.822, 18.363], [7.032, 0.965, 17.643], [6.094, 7.835, 18.848], [9.145, 6.675, 17.678], [4.62, 11.765, 18.439], [7.48, 10.331, 17.645], [10.142, 15.391, 17.668], [7.286, 13.736, 18.35], [9.964, 19.017, 18.324], [7.229, 17.291, 18.289], [8.667, 3.778, 21.475], [6.267, 1.742, 20.838], [9.266, 0.201, 21.505], [8.312, 7.321, 21.3], [5.574, 5.555, 21.476], [7.664, 10.972, 21.0], [10.704, 9.379, 21.552], [7.165, 14.694, 21.524], [10.22, 12.932, 21.53], [6.641, 18.203, 21.496], [9.846, 16.312, 20.81], [6.543, 4.19, 24.26], [9.665, 2.388, 24.26], [7.064, 0.585, 24.26], [6.023, 7.795, 24.26], [9.145, 5.992, 24.26], [5.503, 11.4, 24.26], [8.624, 9.597, 24.26], [10.706, 15.004, 24.26], [8.104, 13.202, 24.26], [10.185, 18.609, 24.26], [7.584, 16.807, 24.26], [8.451, 4.19, 27.018], [5.85, 2.388, 27.018], [8.971, 0.585, 27.018], [7.931, 7.795, 27.018], [5.329, 5.992, 27.018], [7.41, 11.4, 27.018], [10.532, 9.597, 27.018], [6.89, 15.004, 27.018], [10.012, 13.202, 27.018], [6.37, 18.609, 27.018], [9.492, 16.807, 27.018]]}, "structure_relaxed_by_DFT": {"cell_angstrom": [[5.723, 0.0, 0.0], [0.0, 19.827, 0.0], [0.0, 0.0, 32.518]], "elements": ["N", "N", "N", "N", "N", "N", "N", "N", "N", "N", "N", "N", "Mo", "Mo", "Mo", "Mo", "Mo", "Mo", "Mo", "Mo", "Mo", "Mo", "Mo", "Mo", "Mo", "Mo", "Mo", "Mo", "N", "N", "N", "N", "N", "N", "N", "N", "N", "N", "N", "N", "N", "N", "N", "N", "Mo", "Mo", "Mo", "Mo", "Mo", "Mo", "Mo", "Mo", "Mo", "Mo", "Mo", "Mo", "Mo", "Mo", "Mo", "Mo", "N", "N", "N", "N", "N", "N", "N", "N", "N", "N", "N", "N", "N", "N", "N", "N", "Mo", "Mo", "Mo", "Mo", "Mo", "Mo", "Mo", "Mo", "Mo", "Mo", "Mo", "Mo", "Mo", "Mo", "Mo", "Mo", "N", "N", "N", "N", "N", "N", "N", "N", "N", "N", "N", "N", "N", "N", "N", "N", "Mo", "Mo", "Mo", "Mo", "Mo", "Mo", "Mo", "Mo", "Mo", "Mo", "Mo", "Mo", "Mo", "Mo", "Mo", "Mo", "N", "N", "N", "N", "Tl", "Tl", "Tl", "Tl", "Tl", "Tl", "Tl", "Tl", "Tl", "Tl", "Tl", "Tl", "Tl", "Tl", "Tl", "Tl", "Tl", "Tl", "Tl", "Tl", "Tl", "Tl", "Tl", "Tl", "Tl", "Tl", "Tl", "Tl", "Tl", "Tl", "Tl", "Tl", "Tl", "Tl", "Tl", "Tl", "Tl", "Tl", "Tl", "Tl", "Tl", "Tl", "Tl", "Tl"], "positions_angstrom": [[2.853, 3.297, 5.509], [5.714, 8.253, 5.509], [2.853, 13.21, 5.509], [5.715, 18.167, 5.509], [1.432, 0.835, 5.507], [4.294, 5.792, 5.507], [1.432, 10.748, 5.507], [4.294, 15.705, 5.507], [1.422, 5.79, 5.5], [4.284, 10.746, 5.5], [1.422, 15.703, 5.5], [4.284, 0.833, 5.5], [5.722, -0.0, 6.669], [2.86, 4.956, 6.669], [5.722, 9.913, 6.669], [2.86, 14.87, 6.669], [4.248, 2.454, 6.607], [1.387, 7.411, 6.607], [4.248, 12.368, 6.607], [1.387, 17.324, 6.607], [1.474, 2.451, 6.612], [4.335, 7.408, 6.612], [1.474, 12.365, 6.612], [4.335, 17.321, 6.612], [2.859, 0.045, 6.61], [5.72, 5.002, 6.61], [2.859, 9.958, 6.61], [5.72, 14.915, 6.61], [0.003, 3.298, 7.914], [2.865, 8.255, 7.914], [0.003, 13.212, 7.914], [2.865, 18.168, 7.914], [1.44, 0.82, 8.093], [4.302, 5.777, 8.093], [1.44, 10.734, 8.093], [4.302, 15.69, 8.093], [4.271, 0.84, 8.061], [1.409, 5.797, 8.061], [4.271, 10.754, 8.061], [1.409, 15.71, 8.061], [2.863, 3.303, 8.106], [0.001, 8.26, 8.106], [2.863, 13.216, 8.106], [0.001, 18.173, 8.106], [5.654, 0.058, 9.484], [2.792, 5.015, 9.484], [5.654, 9.971, 9.484], [2.792, 14.928, 9.484], [1.321, 2.517, 9.449], [4.182, 7.473, 9.449], [1.321, 12.43, 9.449], [4.182, 17.387, 9.449], [0.048, 4.83, 9.457], [2.91, 9.787, 9.457], [0.048, 14.743, 9.457], [2.91, 19.7, 9.457], [4.413, 2.506, 9.453], [1.551, 7.462, 9.453], [4.413, 12.419, 9.453], [1.551, 17.376, 9.453], [2.862, 1.652, 10.747], [0.0, 6.609, 10.747], [2.862, 11.566, 10.747], [0.0, 16.522, 10.747], [4.292, 4.131, 10.925], [1.43, 9.088, 10.925], [4.292, 14.044, 10.925], [1.43, 19.001, 10.925], [0.0, 1.651, 10.925], [2.862, 6.608, 10.925], [0.0, 11.565, 10.925], [2.862, 16.521, 10.925], [1.432, 4.131, 10.925], [4.293, 9.088, 10.925], [1.432, 14.044, 10.925], [4.293, 19.001, 10.925], [0.027, 19.8, 12.286], [2.878, 4.916, 12.285], [0.026, 9.885, 12.282], [2.891, 14.846, 12.282], [4.215, 2.416, 12.268], [1.35, 7.376, 12.271], [4.216, 12.328, 12.268], [1.354, 17.284, 12.265], [1.486, 2.429, 12.278], [4.353, 7.385, 12.264], [1.489, 12.342, 12.271], [4.349, 17.302, 12.275], [2.84, 0.121, 12.287], [5.711, 5.078, 12.279], [2.844, 10.036, 12.284], [5.698, 14.992, 12.283], [5.722, 3.318, 13.675], [2.866, 8.27, 13.674], [5.718, 13.228, 13.666], [2.855, 18.188, 13.673], [1.428, 0.852, 13.774], [4.293, 5.801, 13.745], [1.426, 10.752, 13.768], [4.288, 15.719, 13.77], [4.309, 0.842, 13.715], [1.452, 5.8, 13.708], [4.318, 10.754, 13.706], [1.447, 15.712, 13.707], [2.871, 3.338, 16.124], [5.735, 8.278, 16.121], [2.86, 13.236, 16.113], [5.705, 18.182, 16.125], [5.717, 0.051, 15.081], [2.871, 5.003, 15.06], [5.711, 9.957, 15.087], [2.848, 14.927, 15.075], [1.439, 2.536, 15.028], [4.325, 7.481, 15.007], [1.443, 12.439, 15.004], [4.289, 17.395, 15.022], [0.036, 4.972, 15.046], [2.909, 9.921, 15.055], [0.041, 14.876, 15.054], [2.898, 0.012, 15.064], [4.3, 2.481, 15.042], [1.451, 7.44, 15.051], [4.297, 12.397, 15.038], [1.421, 17.353, 15.032], [4.256, 0.846, 16.272], [1.393, 5.784, 16.245], [4.3, 10.788, 16.255], [1.409, 15.718, 16.261], [6.728, 4.344, 18.271], [9.731, 2.737, 18.372], [7.037, 0.943, 17.755], [6.03, 7.803, 18.762], [8.961, 6.875, 17.729], [4.659, 11.764, 18.446], [7.5, 10.311, 17.684], [10.159, 15.418, 17.746], [7.287, 13.72, 18.282], [10.01, 18.983, 18.276], [7.268, 17.256, 18.316], [8.638, 3.903, 21.331], [6.104, 1.961, 21.152], [9.136, 0.264, 21.313], [8.247, 7.419, 21.22], [5.544, 5.622, 21.303], [7.614, 11.011, 20.935], [10.662, 9.416, 21.396], [7.058, 14.745, 21.387], [10.141, 13.001, 21.412], [6.54, 18.311, 21.38], [9.729, 16.422, 20.961], [6.556, 4.205, 24.047], [9.678, 2.402, 24.047], [7.076, 0.6, 24.047], [6.036, 7.81, 24.047], [9.158, 6.007, 24.047], [5.515, 11.415, 24.047], [8.637, 9.612, 24.047], [10.718, 15.019, 24.047], [8.117, 13.217, 24.047], [10.198, 18.624, 24.047], [7.596, 16.822, 24.047], [8.464, 4.205, 26.806], [5.862, 2.402, 26.806], [8.984, 0.6, 26.806], [7.943, 7.81, 26.806], [5.342, 6.007, 26.806], [7.423, 11.415, 26.806], [10.545, 9.612, 26.806], [6.903, 15.019, 26.806], [10.025, 13.217, 26.806], [6.382, 18.624, 26.806], [9.504, 16.822, 26.806]]}, "work_of_adhesion_is_capped": "The calculated work to part is larger than the metal's own work of cohesion, so the work of adhesion is the latter. The work to part is the interface's, and a margin of under about 0.1 J/m² doesn't settle which would break first.", "run_times": ["search of a film's placings with PET-MAD (172 atoms): 150 s on 16 vCPUs (AMD EPYC).", "r²SCAN+rVV10 relaxation of a slab, 5 runs (44 to 172 atoms): 88 to 926 s each on 16 vCPUs (AMD EPYC)."]}